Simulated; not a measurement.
{"formula": "Nb2Te2Se", "space_group": "C2/m", "property": "band gap", "method": {"name": "HSE06, without phonons or spin–orbit coupling, but for the values that name the coupling", "program": "dft", "known_error": "In our tests HSE06 closed several narrow gaps, of up to 0.3 eV, and an optical one of 0.75 eV. A zero can also be false where the real crystal has a lower symmetry."}, "notes": ["The calculation keeps the crystal's symmetry, so it could miss a gap that needs orbitals or charges to order, or atoms to pair."], "values": {"band_gap_eV": 0.0, "band_gap_with_spin_orbit_eV": 0.0}, "structure": {"cell": {"a": 15.157, "b": 3.532, "c": 10.437, "beta": 122.2}, "sites": [["Nb", "4i", 0.1695, 0, 0.373], ["Nb", "4i", 0.2546, 0, 0.128], ["Te", "4i", 0.0896, 0, 0.8313], ["Te", "4i", 0.3739, 0, 0.4611], ["Se", "4i", 0.3679, 0, 0.8414]], "relaxed_in": "r²SCAN", "starting_structure": "a calculated one, made by putting other elements into a structure from the Materials Project or the Crystallography Open Database and relaxing it with the learned potential PET-OMat"}, "ground_state": {"method": "r²SCAN", "program": "dft", "energy_above_hull_meV_per_atom": 30, "band_gap_eV": 0.0, "band_gap_with_spin_orbit_eV": 0.0, "magnetic_order": "none"}, "notes_on_the_results": {"notes": ["When HSE06 is made self-consistent with spin–orbit coupling, there is still no gap."]}, "run_times": {"this_property": ["HSE06 single point with band energies (10 atoms, 81 k-points, bands at 9 k-points): 3.5 min on 16 vCPUs (AMD EPYC).", "HSE06 single point (10 atoms, 81 k-points): 2.1 min on 16 vCPUs (AMD EPYC).", "r²SCAN+SOC single point with band energies (10 atoms, 144 k-points, with a search for the band edges over many further k-points): 24 s on 16 vCPUs (AMD EPYC).", "HSE06+SOC single point with band energies (10 atoms, 81 k-points, bands at 5 k-points): 6.7 min on 32 vCPUs (Intel Xeon).", "Together these used 5.2 vCPU-hours."]}}